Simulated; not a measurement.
{"material": "Ru(0001) on SiO₂(111) (α-cristobalite structure)", "family": "metal films on oxides and halides", "design": {"metal": "Ru(0001)", "substrate": "cristobalite-SiO2(111)"}, "interface": "Ru(0001) on SiO₂(111) (α-cristobalite structure)", "metal_structure": "hcp", "model": "A clean film on a clean face, at 0 K. It is strained to a common cell with at least six of its atoms to a layer, and never to a smaller one or a multiple of that, even where the two lattices match, so it usually meets the face at many different sites. The work of adhesion is the work to part them, or twice the metal's surface energy if that is less. The contact angle follows from it by the Young–Dupré equation.", "method": "r²SCAN+rVV10 with PAW, in the DFT code. The learned potential PET-MAD searched for the face's reconstruction and the film's placing, and DFT relaxed the lowest that it found, with the ceramic's lower half held and the film's outer layers rigid. There is no dipole correction. The film was laid on two reconstructions. The first is from a search of the face's smallest cell, and the second is the lowest that fits this cell from further searches, of larger cells too. The work is counted from the more stable interface, which is the first, to the lower of the two bare slabs and of the two free films. The structures, the distances and the work before the sides relax are that interface's. Each material's crystal, the ceramic's surface energy and the metal's were calculated once beforehand, and aren't among this design's timed runs. The crystals are from the DFT code, and a surface energy whose method isn't given above is from the DFT code.", "check_against_measurements": {"summary": "The work of adhesion was compared with published wetting, mostly read at second hand (Harding 1970, Ogino 1973, Li 1992, Gladkikh 2015, and others). Nearly all is of liquid drops, whose works were divided by 0.78, the median ratio of the liquids' measured tensions to the calculated surface energies. On 46 pairs, changes were 0.73 J/m² off, against 0.84 for predicting none, but changes of substrate alone were no better than predicting none, and Fe, Co and Ni on silica came out about 1 J/m² too low. So the least change is supported only for a change of metal. A single contact angle, fitted to all pairs, does better, at 0.60. Pairs that reacted in the laboratory were left out, though some are allowed here, such as Ti on MgO. The angle was not scored, and the height and the barrier are unchecked. Three pairs that were found later, on Y₂O₃ and BaTiO₃, were missed by 0.4 to 0.6 J/m², and leave those figures nearly as they are. Only 16 of the listed crystals were compared, so the rest are unchecked, as are films of Sb, Bi and compounds.", "properties": {"work of adhesion": {"bar": "missed, with an error in a change of 0.73 J/m² where at most 0.45 was allowed, and 73% of signs right where 80% were needed", "least_change_taken_as_resolved": "0.8 J/m²"}}, "failed": {"a work of adhesion's change between two substrates": "an error in a change of 0.68 J/m², against a bar of 0.45 and 0.60 for predicting no change"}}, "caution": "Some of these results are doubtful; see the notes after them.", "work_of_adhesion_J_per_m2": 0.32, "work_to_part_J_per_m2": 0.32, "work_to_part_before_sides_relax_J_per_m2": 1.73, "work_to_part_by_PET_MAD_J_per_m2": null, "given_back_as_sides_relax_J_per_m2": null, "contact_angle_degrees": 155, "metal_surface_energy_J_per_m2": 3.24, "ceramic_surface_energy_mean_of_both_faces_J_per_m2": null, "first_layer_above_highest_ceramic_atom_angstrom": 2.0, "first_layer_to_nearest_ceramic_atom": {"Ru–Si": {"least_angstrom": 2.33, "mean_angstrom": 3.33, "film_atoms": 17, "film_atoms_near_the_least": 3, "near_means_within_angstrom": 0.35}, "Ru–O": {"least_angstrom": 2.15, "mean_angstrom": 2.95, "film_atoms": 17, "film_atoms_near_the_least": 5, "near_means_within_angstrom": 0.35}}, "in_the_top_angstrom_of_a_cell_of_the_bare_face": "3 O and 1 Si, for the reconstruction under the film", "area_angstrom2": 105.0, "film_principal_strains": [0.0171, -0.0348], "angle_as_laid_between_film_shortest_in_plane_bond_and_face_shortest_repeat_degrees": 20.1, "k_mesh": [4, 2, 1], "electron_barrier_with_HSE06_edges_eV": 4.62, "ceramic_HSE06_gap_on_its_mesh_eV": 7.63, "barrier_range_over_the_middle_atoms_eV": 0.57, "barrier_definition": "The bulk's HSE06 conduction edge, lined up on the electrostatic potential at the slab's middle atoms, less the slab's r²SCAN+rVV10 Fermi level. The range is the span of those atoms' line-ups. That span is between single sites of a thin, relaxed slab, and isn't the mean's error. In 173 test designs the innermost atoms alone moved the mean by at most about 0.25 eV.", "crystals": ["SiO₂ is indexed in P41212, with a = 4.897 Å, c = 6.746 Å, as DFT relaxed it. It started from the Crystallography Open Database's entry 9009686, which PET-MAD relaxed first."], "structure_relaxed_by_PET_MAD": {"cell_angstrom": [[6.925, 0.0, 0.0], [0.0, 15.165, 0.0], [0.0, 0.0, 31.312]], "elements": ["Si", "Si", "O", "O", "O", "O", "O", "O", "Si", "Si", "O", "O", "O", "O", "O", "O", "Si", "Si", "O", "O", "Si", "Si", "O", "O", "Si", "Si", "O", "O", "O", "O", "O", "O", "Si", "Si", "O", "O", "O", "O", "O", "O", "Si", "Si", "O", "O", "Si", "Si", "O", "O", "Si", "Si", "O", "O", "O", "O", "O", "O", "Si", "Si", "O", "O", "O", "O", "O", "O", "Si", "Si", "O", "O", "Si", "Si", "O", "O", "Si", "Si", "O", "O", "O", "O", "O", "O", "Si", "Si", "O", "O", "O", "O", "O", "O", "Si", "Si", "O", "O", "Si", "Si", "O", "O", "Ru", "Ru", "Ru", "Ru", "Ru", "Ru", "Ru", "Ru", "Ru", "Ru", "Ru", "Ru", "Ru", "Ru", "Ru", "Ru", "Ru", "Ru", "Ru", "Ru", "Ru", "Ru", "Ru", "Ru", "Ru", "Ru", "Ru", "Ru", "Ru", "Ru", "Ru", "Ru", "Ru", "Ru", "Ru", "Ru", "Ru", "Ru", "Ru", "Ru", "Ru", "Ru", "Ru", "Ru", "Ru", "Ru", "Ru", "Ru", "Ru", "Ru", "Ru", "Ru", "Ru", "Ru", "Ru", "Ru", "Ru", "Ru", "Ru", "Ru", "Ru", "Ru", "Ru", "Ru", "Ru", "Ru", "Ru", "Ru"], "positions_angstrom": [[4.87, 2.553, 6.587], [1.407, 10.136, 6.587], [4.514, 3.784, 5.529], [1.052, 11.367, 5.529], [6.15, 6.009, 5.5], [2.687, 13.591, 5.5], [5.914, 1.303, 6.311], [2.451, 8.885, 6.311], [4.799, 5.378, 5.773], [1.336, 12.96, 5.773], [3.436, 1.876, 6.882], [6.899, 9.458, 6.882], [5.54, 3.483, 7.754], [2.077, 11.066, 7.754], [3.511, 6.26, 6.253], [0.048, 13.843, 6.253], [3.191, 7.64, 7.12], [6.654, 0.058, 7.12], [1.288, 3.142, 7.768], [4.75, 10.724, 7.768], [2.195, 1.812, 7.914], [5.657, 9.394, 7.914], [1.179, 0.565, 7.672], [4.642, 8.147, 7.672], [0.019, 3.789, 8.517], [3.481, 11.372, 8.517], [0.3, 5.366, 8.651], [3.763, 12.949, 8.651], [2.214, 7.22, 8.347], [5.677, 14.802, 8.347], [2.909, 1.812, 9.36], [6.372, 9.394, 9.36], [1.39, 6.3, 9.413], [4.853, 13.882, 9.413], [6.722, 3.077, 9.958], [3.26, 10.66, 9.958], [2.387, 5.367, 10.265], [5.85, 12.949, 10.265], [0.516, 7.231, 10.412], [3.979, 14.813, 10.412], [3.456, 1.141, 10.718], [6.918, 8.723, 10.718], [4.715, 4.555, 10.861], [1.253, 12.137, 10.861], [5.622, 3.244, 11.119], [2.16, 10.826, 11.119], [4.715, 1.932, 11.377], [1.253, 9.515, 11.377], [3.463, 5.339, 11.508], [0.0, 12.921, 11.508], [4.067, 6.768, 11.913], [0.566, 14.376, 11.86], [2.28, 1.167, 11.791], [5.748, 8.739, 11.803], [6.439, 3.418, 12.519], [2.978, 10.988, 12.522], [1.479, 0.174, 12.768], [4.964, 7.759, 12.812], [2.598, 4.789, 12.754], [6.115, 12.334, 12.769], [6.02, 7.01, 13.765], [2.507, 14.543, 13.705], [0.451, 1.094, 13.574], [3.913, 8.674, 13.61], [6.942, 2.614, 13.82], [3.461, 10.194, 13.84], [1.211, 6.06, 14.822], [4.636, 13.634, 14.722], [2.068, 4.798, 14.298], [5.524, 12.374, 14.29], [1.215, 3.435, 14.51], [4.677, 11.008, 14.518], [6.62, 6.785, 15.282], [3.153, 14.381, 15.205], [4.011, 0.558, 15.816], [0.548, 8.176, 15.936], [5.7, 2.412, 14.844], [2.191, 10.036, 14.85], [3.486, 4.606, 15.092], [6.904, 12.261, 15.163], [5.116, 1.647, 16.122], [1.654, 9.302, 16.173], [6.032, 5.246, 15.884], [2.56, 12.905, 15.888], [6.253, 0.823, 17.048], [2.894, 8.572, 17.047], [4.633, 3.049, 16.955], [1.181, 10.773, 17.005], [4.587, 4.611, 16.247], [1.109, 12.32, 16.281], [1.724, 0.081, 15.976], [5.174, 7.554, 16.048], [4.187, 7.449, 17.275], [0.799, 15.196, 17.246], [3.891, 5.677, 17.362], [0.454, 13.462, 17.361], [3.939, 2.311, 19.382], [1.529, 1.315, 19.376], [5.962, 0.542, 19.37], [4.324, 5.016, 19.426], [1.896, 4.027, 19.467], [6.406, 3.186, 19.44], [4.807, 7.63, 19.513], [2.282, 6.698, 19.493], [6.806, 5.822, 19.465], [5.192, 10.29, 19.444], [2.775, 9.323, 19.402], [7.19, 8.474, 19.466], [5.565, 12.964, 19.43], [3.172, 12.062, 19.442], [0.735, 11.092, 19.371], [3.552, 14.728, 19.424], [1.1, 13.803, 19.407], [4.886, 3.49, 21.491], [2.464, 2.576, 21.516], [6.942, 1.692, 21.481], [5.309, 6.134, 21.549], [2.863, 5.258, 21.534], [7.34, 4.362, 21.526], [5.731, 8.858, 21.571], [3.271, 7.949, 21.543], [0.815, 7.046, 21.537], [6.142, 11.504, 21.485], [3.682, 10.606, 21.498], [1.253, 9.72, 21.483], [6.528, 14.205, 21.487], [4.096, 13.284, 21.496], [1.639, 12.384, 21.498], [4.487, 0.816, 21.468], [2.052, 15.065, 21.487], [3.957, 2.272, 23.684], [1.513, 1.38, 23.684], [5.994, 0.488, 23.684], [4.364, 4.948, 23.684], [1.92, 4.056, 23.684], [6.401, 3.164, 23.684], [4.772, 7.625, 23.684], [2.328, 6.732, 23.684], [6.809, 5.84, 23.684], [5.179, 10.301, 23.684], [2.735, 9.409, 23.684], [7.216, 8.517, 23.684], [5.587, 12.977, 23.684], [3.142, 12.085, 23.684], [0.698, 11.193, 23.684], [3.55, 14.761, 23.684], [1.106, 13.869, 23.684], [4.908, 3.462, 25.812], [2.463, 2.57, 25.812], [6.944, 1.678, 25.812], [5.315, 6.138, 25.812], [2.871, 5.246, 25.812], [7.352, 4.354, 25.812], [5.722, 8.814, 25.812], [3.278, 7.922, 25.812], [0.834, 7.03, 25.812], [6.13, 11.49, 25.812], [3.686, 10.598, 25.812], [1.241, 9.706, 25.812], [6.537, 14.166, 25.812], [4.093, 13.274, 25.812], [1.649, 12.382, 25.812], [4.5, 0.785, 25.812], [2.056, 15.058, 25.812]]}, "structure_relaxed_by_DFT": {"cell_angstrom": [[6.925, 0.0, 0.0], [0.0, 15.165, 0.0], [0.0, 0.0, 31.312]], "elements": ["Si", "Si", "O", "O", "O", "O", "O", "O", "Si", "Si", "O", "O", "O", "O", "O", "O", "Si", "Si", "O", "O", "Si", "Si", "O", "O", "Si", "Si", "O", "O", "O", "O", "O", "O", "Si", "Si", "O", "O", "O", "O", "O", "O", "Si", "Si", "O", "O", "Si", "Si", "O", "O", "Si", "Si", "O", "O", "O", "O", "O", "O", "Si", "Si", "O", "O", "O", "O", "O", "O", "Si", "Si", "O", "O", "Si", "Si", "O", "O", "Si", "Si", "O", "O", "O", "O", "O", "O", "Si", "Si", "O", "O", "O", "O", "O", "O", "Si", "Si", "O", "O", "Si", "Si", "O", "O", "Ru", "Ru", "Ru", "Ru", "Ru", "Ru", "Ru", "Ru", "Ru", "Ru", "Ru", "Ru", "Ru", "Ru", "Ru", "Ru", "Ru", "Ru", "Ru", "Ru", "Ru", "Ru", "Ru", "Ru", "Ru", "Ru", "Ru", "Ru", "Ru", "Ru", "Ru", "Ru", "Ru", "Ru", "Ru", "Ru", "Ru", "Ru", "Ru", "Ru", "Ru", "Ru", "Ru", "Ru", "Ru", "Ru", "Ru", "Ru", "Ru", "Ru", "Ru", "Ru", "Ru", "Ru", "Ru", "Ru", "Ru", "Ru", "Ru", "Ru", "Ru", "Ru", "Ru", "Ru", "Ru", "Ru", "Ru", "Ru"], "positions_angstrom": [[4.87, 2.553, 6.587], [1.407, 10.136, 6.587], [4.514, 3.784, 5.529], [1.052, 11.367, 5.529], [6.15, 6.009, 5.5], [2.687, 13.591, 5.5], [5.914, 1.303, 6.311], [2.451, 8.885, 6.311], [4.799, 5.378, 5.773], [1.336, 12.96, 5.773], [3.436, 1.876, 6.882], [6.899, 9.458, 6.882], [5.54, 3.483, 7.754], [2.077, 11.066, 7.754], [3.511, 6.26, 6.253], [0.048, 13.843, 6.253], [3.191, 7.64, 7.12], [6.654, 0.058, 7.12], [1.288, 3.142, 7.768], [4.75, 10.724, 7.768], [2.195, 1.812, 7.914], [5.657, 9.394, 7.914], [1.179, 0.565, 7.672], [4.642, 8.147, 7.672], [0.019, 3.789, 8.517], [3.481, 11.372, 8.517], [0.3, 5.366, 8.651], [3.763, 12.949, 8.651], [2.214, 7.22, 8.347], [5.677, 14.802, 8.347], [2.909, 1.812, 9.36], [6.372, 9.394, 9.36], [1.39, 6.3, 9.413], [4.853, 13.882, 9.413], [6.722, 3.077, 9.958], [3.26, 10.66, 9.958], [2.387, 5.367, 10.265], [5.85, 12.949, 10.265], [0.516, 7.231, 10.412], [3.979, 14.813, 10.412], [3.456, 1.141, 10.718], [6.918, 8.723, 10.718], [4.715, 4.555, 10.861], [1.253, 12.137, 10.861], [5.622, 3.244, 11.119], [2.16, 10.826, 11.119], [4.715, 1.932, 11.377], [1.253, 9.515, 11.377], [3.463, 5.339, 11.508], [0.0, 12.921, 11.508], [4.056, 6.773, 11.906], [0.549, 14.386, 11.841], [2.274, 1.176, 11.785], [5.742, 8.746, 11.796], [6.445, 3.431, 12.511], [2.983, 10.994, 12.517], [1.468, 0.176, 12.752], [4.961, 7.759, 12.801], [2.59, 4.787, 12.75], [6.126, 12.33, 12.776], [6.03, 6.991, 13.728], [2.504, 14.522, 13.661], [0.442, 1.096, 13.565], [3.915, 8.675, 13.607], [6.928, 2.614, 13.811], [3.455, 10.194, 13.835], [1.209, 6.062, 14.828], [4.627, 13.647, 14.708], [2.051, 4.792, 14.292], [5.508, 12.378, 14.288], [1.193, 3.433, 14.517], [4.662, 11.012, 14.525], [6.601, 6.78, 15.261], [3.127, 14.38, 15.176], [3.978, 0.559, 15.816], [0.524, 8.176, 15.946], [5.664, 2.418, 14.811], [2.173, 10.033, 14.832], [3.469, 4.57, 15.078], [6.869, 12.266, 15.188], [5.094, 1.645, 16.089], [1.636, 9.305, 16.153], [6.017, 5.238, 15.875], [2.551, 12.895, 15.871], [6.248, 0.838, 16.992], [2.876, 8.57, 17.02], [4.634, 3.046, 16.948], [1.179, 10.783, 16.992], [4.57, 4.606, 16.225], [1.097, 12.336, 16.275], [1.689, 0.052, 15.894], [5.145, 7.539, 15.973], [4.179, 7.448, 17.216], [0.808, 15.243, 17.194], [3.86, 5.682, 17.32], [0.469, 13.495, 17.363], [3.953, 2.301, 19.323], [1.544, 1.293, 19.295], [5.978, 0.523, 19.33], [4.354, 5.004, 19.382], [1.907, 4.029, 19.388], [6.42, 3.171, 19.365], [4.826, 7.619, 19.451], [2.31, 6.679, 19.414], [6.835, 5.81, 19.382], [5.203, 10.294, 19.376], [2.789, 9.318, 19.333], [7.207, 8.475, 19.383], [5.594, 12.96, 19.354], [3.192, 12.061, 19.37], [0.756, 11.084, 19.316], [3.571, 14.721, 19.348], [1.123, 13.804, 19.389], [4.914, 3.468, 21.422], [2.471, 2.569, 21.438], [6.959, 1.686, 21.412], [5.336, 6.13, 21.474], [2.874, 5.25, 21.448], [7.359, 4.345, 21.413], [5.749, 8.849, 21.482], [3.29, 7.928, 21.462], [0.834, 7.039, 21.429], [6.155, 11.502, 21.401], [3.7, 10.604, 21.408], [1.268, 9.704, 21.409], [6.539, 14.188, 21.433], [4.111, 13.275, 21.391], [1.666, 12.368, 21.438], [4.497, 0.8, 21.397], [2.073, 15.067, 21.412], [3.977, 2.262, 23.572], [1.532, 1.37, 23.572], [6.013, 0.478, 23.572], [4.384, 4.938, 23.572], [1.94, 4.046, 23.572], [6.421, 3.154, 23.572], [4.791, 7.614, 23.572], [2.347, 6.722, 23.572], [6.828, 5.83, 23.572], [5.199, 10.29, 23.572], [2.754, 9.398, 23.572], [7.236, 8.506, 23.572], [5.606, 12.966, 23.572], [3.162, 12.074, 23.572], [0.718, 11.182, 23.572], [3.569, 14.75, 23.572], [1.125, 13.858, 23.572], [4.927, 3.451, 25.699], [2.483, 2.559, 25.699], [6.964, 1.667, 25.699], [5.334, 6.127, 25.699], [2.89, 5.235, 25.699], [7.371, 4.343, 25.699], [5.742, 8.803, 25.699], [3.298, 7.911, 25.699], [0.853, 7.019, 25.699], [6.149, 11.48, 25.699], [3.705, 10.588, 25.699], [1.261, 9.696, 25.699], [6.556, 14.156, 25.699], [4.112, 13.264, 25.699], [1.668, 12.372, 25.699], [4.52, 0.775, 25.699], [2.075, 15.048, 25.699]]}, "notes_on_the_results": {"warnings": ["The interface on the other reconstruction lies within 0.1 J/m² of this one, which is too near to tell which would form. It has a barrier of 3.28 eV.", "The film lies on a reconstruction that, when bare, is 0.61 J/m² above the other. The work to part assumes that the face has time to rebuild as it's bared, and would be 0.93 J/m² if it hadn't.", "The face's reconstructions come from short searches, so the film or the bare face may prefer yet another."], "why_null": "work_to_part_by_PET_MAD_J_per_m2 and given_back_as_sides_relax_J_per_m2 weren't calculated for the slabs that give the work to part. Values of ceramic_surface_energy_mean_of_both_faces_J_per_m2 that aren't known to be sound are left out."}, "run_times": ["search of a film's placings with PET-MAD (164 atoms): 221 s on 16 vCPUs (AMD EPYC).", "r²SCAN+rVV10 relaxation of a slab, 5 runs (68 to 164 atoms): 69 to 937 s each on 16 vCPUs (AMD EPYC, Intel Xeon).", "r²SCAN+rVV10 single point of a bare slab, 2 runs (96 atoms): 34 to 35 s each on 16 vCPUs (AMD EPYC).", "r²SCAN+rVV10 single point of a bare film in the DFT code, 2 runs (68 atoms): 61 to 174 s each on 16 vCPUs (AMD EPYC, Intel Xeon).", "r²SCAN+rVV10 single point of a joined cell, 2 runs (164 atoms): 227 to 382 s each on 16 vCPUs (Intel Xeon).", "r²SCAN+rVV10 single point of a crystal (12 atoms): 40 s on 16 vCPUs (Intel Xeon).", "HSE06 single point of a crystal (12 atoms): 16 s on 16 vCPUs (Intel Xeon).", "search of a film's placings with PET-MAD (164 atoms): 101 s on 16 vCPUs (Intel Xeon).", "r²SCAN+rVV10 relaxation of a joined cell (164 atoms): 369 s on 16 vCPUs (Intel Xeon).", "r²SCAN+rVV10 relaxation of a bare slab, 2 runs (96 atoms): 100 to 134 s each on 16 vCPUs (Intel Xeon).", "r²SCAN+rVV10 relaxation of a bare film in the DFT code, 2 runs (68 atoms): 304 to 367 s each on 16 vCPUs (Intel Xeon)."]}